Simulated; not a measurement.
{"formula": "Mg2HfO4", "space_group": "C2/m", "property": "point defect", "of": {"defect": "Nb on Hf's site"}, "method": {"name": "DD-RSH-CAM supercell at one k-point, with the atoms held where r²SCAN left them after a search in PBEsol, and corrected for its size", "program": "VASP 6.6.1, with our DFT code for the band gap and the permittivities, and pydefect 0.10.1 for the correction", "known_error": "Seventeen donors' levels were 0.19 eV from measured ones on average, but the six deeper than 0.1 eV were 0.4 off and the worst 1.7."}, "notes": ["Charges from +1 to −1 were calculated, in a supercell of 63 atoms whose images lie 9.8 Å apart. There, at one mean-value k-point, away from Γ, VASP relaxed twelve defect structures with PBEsol, and then, with r²SCAN, the best at each charge that the defect held. A relaxation stops, often at its first step in the second functional, once it is predicted to gain under 4 meV more in the first or 8 meV in the second, and that gain is counted. One that runs out of steps may have up to 50 meV left. The size correction (after Kumagai and Oba) uses a static permittivity of 5.6 to 19.1 by axis.", "Where Nb has a partly filled d or f shell, its levels are less sure, since its structures and spins come from semilocal functionals, and a hybrid too can misplace such a shell.", "Each charge's spin was chosen at a k-point that splits degenerate levels, and in PBEsol unless another came close there, so a higher one may be the true one. Only the nearest neighbours are listed, so longer bonds may be left out.", "The remaining notes are on the crystal's structure and ground state.", "The gap in r²SCAN is typically 20 to 30% too narrow, by our tests."], "values": {"host_band_gap_eV": 7.43, "stable_charges": [1, 0, -1], "transition_levels": [{"charges": "+1/0", "above_valence_band_eV": 4.37, "below_conduction_band_eV": 3.06}, {"charges": "0/-1", "above_valence_band_eV": 5.93, "below_conduction_band_eV": 1.5}]}, "structure": {"cell": {"a": 10.979, "b": 3.302, "c": 5.133, "beta": 106.39}, "sites": [["Mg", "4i", 0.3538, 0, 0.4777], ["Hf", "2a", 0, 0, 0], ["O", "4i", 0.1628, 0, 0.3217], ["O", "4i", 0.4478, 0, 0.2057]], "relaxed_in": "r²SCAN", "starting_structure": "a calculated one from the Alexandria database"}, "ground_state": {"method": "r²SCAN", "program": "our DFT code", "energy_above_hull_meV_per_atom": 90, "magnetic_order": "none"}, "notes_on_the_results": {"notes": ["VASP then ran DD-RSH-CAM on three of the defect's structures and on the perfect cell, with the atoms held. Those are the states that were stable in r²SCAN or might become so, with any other spin that lay lowest in PBEsol but that neither of the two could hold, and the hybrid hasn't tested any other charge. The valence-band top is the perfect cell's highest level, moved by r²SCAN's step from its k-point to the true top, and the gap of 7.4 eV is DD-RSH-CAM's by our DFT code. These values leave out spin–orbit coupling, which hardly changes the ground state's gap. DD-RSH-CAM's share of exact exchange falls from 100% at short range to 31% at long range, which is the inverse of the crystal's electronic permittivity, and is half way between at 0.3 Å. Where a band edge is made of d levels whose shell isn't full, DD-RSH-CAM's gap can be far too wide: by 1 to 3 eV in the monoxides from MnO to NiO (Liu et al., 2020, J. Phys.: Condens. Matter 32, 015502). In our tests it is 0.7 eV too wide in TiO₂, whose shell is empty, and in LiCoO₂, whose cobalt has no moment, it is 6.5 eV where HSE06 gives 4.2.", "As the Fermi level rises through the gap, the defect's charge goes from +1 to 0, then −1. (+1/0) lies 4.37 eV above the valence-band top and 3.06 eV below the conduction-band bottom. (0/−1) lies 5.93 eV above the valence-band top and 1.50 eV below the conduction-band bottom.", "Counting from the valence-band top, the study from r²SCAN's energies, in HSE06's gap of 5.5 eV, has (+1/0) at 3.54 eV; (0/−1) at 4.91 eV. That puts (+1/0) 1.95 eV and (0/−1) 0.57 eV below HSE06's conduction-band bottom.", "At a charge of +1, it has 6 O at 2.01 to 2.06 Å, where Hf had 6 O at 2.06 to 2.12 Å. At a charge of 0, with one unpaired electron and 89% of the atoms' spin on one Nb, it has 6 O at 2.02 to 2.17 Å, where Hf had 6 O at 2.06 to 2.12 Å. At a charge of −1, with two unpaired electrons and 95% of the atoms' spin on one Nb, it has 6 O at 2.12 to 2.29 Å, where Hf had 6 O at 2.06 to 2.12 Å."]}, "run_times": {"this_property": ["Our DFT code, r²SCAN DFPT permittivity and Born charges with their ground state (7 atoms, 120 k-points, further k-points of its own for the field's response): 9 s on 16 vCPUs (AMD EPYC).", "Our DFT code, RPA@r²SCAN dielectric matrix at one q-point with its ground state (7 atoms, 6 k-points, 801 empty bands, 150 eV screening cutoff): 11 s on 4 vCPUs (AMD EPYC).", "Our DFT code, DD-RSH-CAM single point (7 atoms, 72 k-points): 13 s on 16 vCPUs (AMD EPYC).", "Our DFT code, DD-RSH-CAM's screened stand-in single point with band energies (7 atoms, 72 k-points, bands at 1 k-point): 20 s on 16 vCPUs (AMD EPYC).", "Our DFT code, r²SCAN single point (7 atoms, 120 k-points): 6 s on 4 vCPUs (AMD EPYC).", "Our DFT code, HSE06 single point with band energies (7 atoms, 72 k-points, bands at 1 k-point): 24 s on 16 vCPUs (AMD EPYC).", "Our DFT code, r²SCAN single point with band energies (7 atoms, 225 k-points, bands at 4 k-points): 8 s on 4 vCPUs (AMD EPYC).", "Our DFT code, r²SCAN DFPT Γ-point phonons, permittivity and Born charges with their ground state (7 atoms, 120 k-points, further k-points of its own for the field's response): 14 s on 16 vCPUs (AMD EPYC).", "pydefect, finite-size charge corrections, 13 runs: 2 to 4 s each on 4 vCPUs (AMD EPYC), summing to 41 s.", "Its runs, timed or not, include those on the perfect crystal, and the semilocal search for the defect's structures."]}}